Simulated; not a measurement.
{"material": "amorphous Ga₃₂In₂₄Sn₂₄Zn₂₀ oxide", "nominal_atomic_percent": {"Ga": 12.7, "In": 9.52, "O": 60.32, "Sn": 9.52, "Zn": 7.94}, "how_its_cells_were_made": "The learned potential PET-MAD-S 1.6 cooled 6 melts of about 99 atoms (starting temperature 3200 to 4100 K) at 71 to 89 K/ps, with its pressure corrected to DFT's, to 45% of their starting temperature, and then to 300 K in a few ps. VASP, in r²SCAN+rVV10 without spin, then relaxed each glass's atoms and volume at 0 K. Springs kept the hot anions from pairing. So fast a quench leaves more disorder than a real glass has, and the composition may really crystallise or unmix.", "cell": "Number 4 of 6. One cell's values scatter about the glass's.", "atoms_in_the_cell": {"Ga": 12, "In": 10, "O": 59, "Sn": 9, "Zn": 8}, "structure": {"method": "A learned potential's quench, last relaxed in r²SCAN+rVV10 by our DFT code.", "cubic_cell_side_angstrom": 10.745, "positions_angstrom": {"Ga": [[8.04, 8.64, 7.37], [1.72, 4.63, 9.08], [7.39, 9.46, 4.25], [1.98, 10.0, 6.04], [5.48, 6.77, 7.43], [2.36, 6.8, 3.72], [7.59, 5.75, 5.11], [10.65, 10.12, 3.65], [10.5, 9.79, 9.65], [3.08, 2.87, 0.56], [6.86, 3.8, 2.59], [5.24, 7.02, 3.95]], "In": [[9.34, 4.55, 0.23], [5.18, 10.16, 7.21], [5.4, 0.81, 2.06], [2.54, 8.05, 8.87], [5.81, 8.5, 10.26], [4.75, 3.09, 7.46], [0.29, 7.57, 1.16], [3.87, 3.9, 3.77], [9.47, 4.92, 7.72], [2.44, 10.15, 1.03]], "O": [[8.55, 1.33, 5.98], [1.43, 1.28, 1.34], [2.2, 2.72, 4.58], [4.21, 4.31, 0.12], [6.82, 7.7, 8.46], [3.96, 1.28, 0.52], [6.97, 9.31, 6.06], [7.68, 8.33, 0.49], [10.58, 3.13, 6.67], [10.37, 3.17, 1.44], [7.01, 0.63, 0.85], [5.96, 6.46, 5.65], [2.5, 3.68, 2.11], [3.75, 1.41, 8.22], [2.05, 6.64, 1.85], [1.72, 2.97, 10.0], [5.8, 10.23, 9.18], [10.69, 4.16, 4.06], [5.77, 6.41, 0.24], [0.46, 5.74, 6.63], [7.17, 5.46, 3.3], [1.14, 0.8, 6.51], [3.79, 8.21, 0.08], [9.18, 2.75, 9.77], [0.64, 9.4, 1.96], [1.38, 8.54, 7.07], [5.3, 5.1, 8.17], [5.2, 3.38, 5.39], [6.04, 1.34, 6.94], [3.75, 10.39, 5.82], [0.23, 0.87, 8.84], [6.25, 0.24, 3.97], [8.85, 9.72, 3.16], [10.44, 1.37, 3.85], [8.95, 6.93, 4.79], [8.26, 4.33, 6.06], [6.52, 8.14, 3.27], [2.49, 3.84, 7.54], [8.03, 5.36, 9.42], [7.79, 2.74, 3.83], [1.65, 9.63, 9.89], [9.2, 7.21, 7.43], [6.09, 2.77, 9.32], [0.63, 7.25, 4.12], [4.09, 10.0, 2.24], [9.1, 9.9, 8.25], [4.46, 5.81, 2.73], [9.74, 0.1, 0.22], [1.64, 9.95, 4.25], [3.69, 7.88, 4.35], [2.54, 6.14, 9.74], [7.33, 3.9, 0.84], [10.28, 7.97, 10.03], [5.33, 2.8, 2.74], [2.72, 5.34, 4.82], [4.28, 8.12, 7.73], [10.71, 5.04, 9.38], [10.01, 9.56, 5.61], [9.48, 6.22, 1.63]], "Sn": [[6.13, 4.66, 10.01], [10.73, 1.83, 10.66], [10.01, 0.42, 6.98], [0.98, 2.6, 2.89], [10.61, 7.58, 5.98], [1.43, 4.17, 5.82], [3.75, 6.23, 0.77], [6.51, 1.83, 5.14], [9.43, 2.85, 5.01]], "Zn": [[7.53, 7.03, 1.97], [7.6, 1.92, 10.36], [3.64, 9.79, 4.02], [10.02, 5.92, 3.5], [8.53, 7.25, 9.7], [1.91, 1.69, 8.11], [5.0, 1.12, 9.68], [8.36, 10.05, 1.3]]}}, "density": {"method": "The volume that VASP's r²SCAN+rVV10 gave after the learned potential's quench.", "known_error": "It was 4% from the measured density (root mean square) in 45 oxide glasses and dense films.", "g_per_cm3": 6.05}, "thermal_conductivity": {"method": "Calculated by the harmonic theory of Allen and Feldman, in r²SCAN+rVV10 without spin, by our plane-wave PAW DFT code. That relaxed the cell's atoms again at its volume, to 0.003 eV/Å, and found its force constants by perturbation theory, at 500 eV and Γ. They were interpolated to 4×4×4 wavevectors, with the long-ranged forces of the Born charges. A mode's diffusivity sums its couplings to the others by the heat flux, and we gave that sum's delta function a Gaussian's standard deviation of 1.1 meV, which is four spacings of the lower half of the modes. The modes have Bose–Einstein statistics, and the structure is frozen at every temperature. Anharmonicity, the long free paths of sound waves, any electrons' heat and a film's interfaces are left out.", "known_error": "It usually reads low, and it failed its check on films. For about 55 bulk oxide glasses at room temperature, it gave a median 0.8 of the measured value, and 0.65 to 1.1 for eight in ten. About a quarter of those were measured as diffusivities, which we multiplied by our own heat capacities. For 19 oxide and nitride films the median was 0.8 too, but that range was 0.5 to 1.6, and it predicted the changes between one laboratory's films no better than assuming none. In–Zn and In–Ga–Zn oxides read 0.45 to 0.75, and no oxide of Hf or Zr could be checked. Other temperatures are nearly unchecked, and the cold values can be much lower still, as Si₃N₄'s was at 100 K.", "at_300_k_w_per_m_k": 0.724, "along_x_y_and_z_at_300_k_w_per_m_k": [0.773, 0.641, 0.757], "by_temperature_w_per_m_k": {"100 K": 0.419, "150 K": 0.542, "200 K": 0.625, "250 K": 0.683, "300 K": 0.724, "400 K": 0.774, "500 K": 0.801, "600 K": 0.817}}, "dielectric_response": {"method": "Perturbation theory in r²SCAN+rVV10 by our DFT code, on a shifted 2×2×2 mesh, with the ions' part from the harmonic modes at Γ. One soft mode can dominate that part in a cell.", "known_error": "These weren't themselves checked against measurements. In 356 oxide cells both constants were a median 2% above those of a method in VASP, whose static constant erred by about 25% against measured oxides. That one was 1.6 to 1.8 times too high for five of nine films with much La or Zr, and only 0.4 to 0.6 of the four highest measured constants, those of Nb₂O₅, SrTa₂O₆, LaLuO₃ and a bismuth borate.", "electronic_dielectric_constant": 4.07, "static_dielectric_constant": 14.2, "mean_born_charges_e": {"Ga": 2.95, "In": 3.24, "O": -2.04, "Sn": 3.95, "Zn": 2.14}}, "run_times": ["r²SCAN+rVV10 relaxation, perturbation theory with a field and Allen–Feldman sums in our DFT code (98 atoms): 585 s on 16 vCPUs (AMD EPYC)."]}